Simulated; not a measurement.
{"formula": "LiFeAsO4", "space_group": "Pnma", "property": "lattice thermal conductivity", "of": {"temperature_K": 600}, "method": {"name": "the phonons' Boltzmann equation with three-phonon, four-phonon and isotope scattering but none by spins, and wave-like tunnelling between branches, on forces from r²SCAN+U", "program": "The DFT code, phono3py 4.13 and FourPhonon 1.3, with our own scripts for the force constants", "known_error": "In our tests near 300 K, some in PBEsol, crystals that were too anharmonic for this method or had imaginary modes came out at 0.3 to 4 times the measured value."}, "notes": ["The crystal is taken as perfectly ordered, and any mixing of its elements on one kind of site, as in a solid solution, would usually lower the conductivity, and greatly if their masses differ widely.", "The forces are those of the antiferromagnetic state that was calculated, at 0 K. Heat that the spins carry is left out, and so is their scattering of phonons. That scattering would lower the lattice's part, above all where the spins are disordered. In our test at 300 K, MnF₂, MnO and MnTe, and NiO and Fe₂O₃ with a U, came out at 0.7 to 1.4 times their measured conductivities, but Cr₂O₃ at 3.4 times.", "An element's sites are numbered in the order in which the structure lists them.", "Wavevectors q are in the reciprocal axes of the conventional cell.", "The remaining notes are on the crystal's structure and ground state.", "In our tests on oxides, the gap in r²SCAN with a U missed measured ones by 0.5 eV on average, and was about as often too wide as too narrow.", "r²SCAN+U can choose the wrong magnetic order, or give one to a crystal that really has none."], "caution": "Some of these results are doubtful; see the notes after them.", "values": {"conductivity_W_per_m_K": null}, "structure": {"cell": {"a": 10.591, "b": 6.082, "c": 4.872}, "sites": [["Li", "4a", 0, 0, 0], ["Fe", "4c", 0.2223, 0.25, 0.4836], ["As", "4c", 0.4069, 0.25, 0.9327], ["O", "4c", 0.0521, 0.25, 0.7124], ["O", "4c", 0.407, 0.25, 0.2767], ["O", "8d", 0.1692, 0.5335, 0.2823]], "relaxed_in": "r²SCAN+U (U = 2.5 eV on Fe)", "starting_structure": "a calculated one from the Materials Project"}, "ground_state": {"method": "r²SCAN+U", "program": "dft", "energy_above_hull_meV_per_atom": 7, "magnetic_order": "antiferromagnetic"}, "notes_on_the_results": {"notes": ["The conductivity isn't settled, since at 600 K the calculated widths of its phonons are on average 21.4% of their frequencies, counting none as over 100%, and we trust this perturbation theory only up to 8%. Without four-phonon scattering, whose calculated rates are unsure once they are so high, the mean width would be 9.2%. The fitted force constants give no imaginary phonon.", "The solution itself came to 1.27 W/(m K), as a mean over directions. That and the figures below may be far off, and count as no values. In our tests, crystals that were too anharmonic mostly came out at 0.4 to 0.9 times their measured conductivities, but CuI at 4 times. The force constants were fitted to the forces in 50 randomly displaced supercells, with Born charges found by perturbation theory with PBEsol+U, on the crystal as relaxed in that, with a U of 3.5 eV on Fe.", "By direction, the solution came to 1.00 W/(m K) along a, 1.57 along b and 1.24 along c.", "The heat capacity is 3.38 MJ/(m³ K). In displacements as large as classical thermal motion's, the cubic forces are 22% of the harmonic ones. The strongest bonds set that figure, which says little of a loosely held atom. Over all the modes, most of which carry little heat, the phonons' widths are on average 21.4% of their frequencies, and would be 9.2% without four-phonon scattering. Four-phonon collisions make 35% of the scattering of those that carry the heat.", "Half of the heat is carried by phonons below 57 cm⁻¹, and nine tenths below 352, in a spectrum that reaches 890 and whose widest gap runs from 542 to 745. Half is carried by free paths of over 5.2 nm, in modes that hold 0.49% of the heat capacity. Half is carried by phonons that are faster than 3.0 km/s, and half by those that live longer than 1.6 ps. These medians follow whichever modes still carry the heat, so more scattering can raise them.", "By frequency, in steps of 100 cm⁻¹ from zero, the shares of the heat are 77, 9, 3, 2, 2, 1, 0 and 2%, with 4% above 800. By branch, counted from the lowest at each wavevector, the first 6 carry 24, 34, 14, 3, 3 and 1%, and the other 78 together 21%.", "These are the 8 modes with the largest shares of the heat on this mesh of 189 wavevectors, each with its number of equivalent wavevectors, its frequency, speed and lifetime, and their joint share: branch 2 at q = (0, 1/7, 1/9), ×4, 43 cm⁻¹, 3.8 km/s, 7.8 ps, 7.5%; branch 3 at q = (0, 1/7, 0), ×2, 49 cm⁻¹, 6.0 km/s, 3.5 ps, 4.7%; branch 2 at q = (1/3, 1/7, 1/9), ×8, 53 cm⁻¹, 3.5 km/s, 2.4 ps, 4.0%; branch 1 at q = (1/3, 1/7, 1/9), ×8, 47 cm⁻¹, 3.0 km/s, 3.2 ps, 4.0%; branch 2 at q = (0, 1/7, 0), ×2, 24 cm⁻¹, 3.2 km/s, 10 ps, 3.9%; branch 2 at q = (1/3, 1/7, 0), ×4, 42 cm⁻¹, 3.1 km/s, 3.7 ps, 3.0%; branch 3 at q = (0, 0, 1/9), ×2, 48 cm⁻¹, 6.1 km/s, 2.0 ps, 2.6%; branch 1 at q = (0, 1/7, 0), ×2, 24 cm⁻¹, 3.0 km/s, 7.3 ps, 2.5%. The modes nearest Γ also stand for the longer waves that the mesh misses, so their shares, and those of the lowest frequencies, depend on the mesh. The four-phonon rates are sampled at random, so the lifetime and share of a mode that is scattered mostly that way can be far off.", "It would be 38% higher without four-phonon scattering, the same with one isotope of each element, and the same by relaxation times. Tunnelling between modes gives 53% of it, or 0.68 W/(m K), which is left out of the shares of the heat above. Our own correction for the longest sound waves, which phono3py's mesh samples poorly, gives 8% of the conductivity. In grains of 100 nm, whose walls scatter every phonon, it is 1.22 W/(m K), or 96% as much. That includes 0.68 W/(m K) of tunnelling, which was calculated again with the walls' scattering added to the modes' widths. Of the heat in those grains, tunnelling aside, half is carried below 61 cm⁻¹ and nine tenths below 399, and the lowest three branches carry 69%. With tunnelling, the conductivity within such a grain is 0.98 W/(m K) along a, 1.48 along b and 1.18 along c. Tunnelling isn't calculated again for the mean values without four-phonon scattering and with one isotope of each element, but is held at 0.68 W/(m K).", "By the fitted force constants, the lowest optical mode at Γ is 52 cm⁻¹, moving the atoms mostly along b, with 37% of its kinetic energy on As, 33% on O (24% on O3), 15% on Li and 14% on Fe; and the lowest mode of the waves that double the cell, at q = (1/2, 0, 0), is 39 cm⁻¹, moving the atoms mostly along b, with 38% of its kinetic energy on As, 32% on O (19% on O3) and 23% on Fe. Under 40 cm⁻¹ the fit can be off by tens of cm⁻¹, and can hide a weak instability. A mode can be low because its atoms are heavy, so these shares needn't show which atom is held most loosely.", "At 600 K its phonons are strongly damped. Heat then also shifts their frequencies, which is left out, and can change the value by a third or more.", "A separate calculation of its harmonic spectrum, by frozen waves, found no imaginary mode at its own wavevectors."]}, "run_times": {"this_property": ["Drawing of randomly displaced supercells: 2 s on 4 vCPUs (Intel Xeon).", "r²SCAN+U single point, 54 runs (spin-polarised): from 31 s (84 atoms, 4 k-points) to 2.7 min (140 atoms, 6 k-points) on 16 vCPUs (AMD EPYC), summing to 57 min.", "PBEsol+U single point, 2 runs (28 atoms, 36 k-points, spin-polarised): 24 to 39 s each on 4 vCPUs (AMD EPYC).", "PBEsol+U single point (28 atoms, 120 k-points, spin-polarised): 24 s on 16 vCPUs (AMD EPYC).", "PBEsol+U search for the lowest filling of the orbitals (28 atoms, 8 k-points, spin-polarised, light settings): 35 s on 4 vCPUs (AMD EPYC).", "PBEsol+U relaxation (28 atoms, 36 k-points, spin-polarised, 6 steps): 21 s on 16 vCPUs (AMD EPYC).", "PBEsol+U single point with band energies, 2 runs (28 atoms, 120 k-points, spin-polarised): 22 s (bands at 15 k-points) and 24 s (bands at 72 k-points) on 16 vCPUs (AMD EPYC).", "PBEsol+U DFPT permittivity and Born charges with their ground state (28 atoms, 48 k-points, 192-point k-mesh for the field's response in a reduced basis, spin-polarised): 6.4 min on 16 vCPUs (AMD EPYC).", "phono3py and FourPhonon, phonon Boltzmann transport with three-phonon scattering and randomly sampled four-phonon processes, after a fit of force constants to given forces (28 atoms, 189 three-phonon q-points): 5.2 min on 16 vCPUs (AMD EPYC).", "Together these used 19 vCPU-hours."]}}